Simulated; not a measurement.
{"formula": "Mg8ZnIn5", "space_group": "I-4", "property": "Bader charges", "method": {"name": "r²SCAN, with Bader's analysis of the density", "program": "our DFT code", "known_error": "In our tests on over 100 crystals, our DFT code's and VASP's mean charges of an element differed by 0.01 e in the median, and by about 0.3 e at most, in perchlorates, where our DFT code's match a calculation with all the electrons."}, "notes": ["Sites are numbered by element in the order of the structure's list, and are given only where an element's atoms differ by 0.05 e or more.", "A Bader charge is not an oxidation state: in a salt it's usually smaller, and in an alloy it also counts how the atoms share the space.", "Our own script averages the atoms' charges, and gives any maximum of the density on a bond between two like atoms of a non-metal or metalloid to those atoms.", "Electrons between the atoms, as in an electride, count as an atom's unless the density has a maximum there."], "structure": {"cell": {"a": 8.483, "c": 8.979}, "sites": [["Mg", "8g", 0.0735, 0.3106, 0.9058], ["Mg", "8g", 0.0781, 0.1677, 0.2438], ["Zn", "2a", 0, 0, 0], ["In", "2c", 0, 0.5, 0.25], ["In", "8g", 0.1109, 0.2262, 0.5715]], "relaxed_in": "r²SCAN", "starting_structure": "a calculated one from the Alexandria database"}, "values": {"mean_charges_e": {"Mg": 1.39, "Zn": -2.94, "In": -1.63}, "charges_of_unlike_sites_e": {"In1": -1.31, "In2": -1.71}, "mean_basin_volumes_Å3": {"Mg": 8.8, "Zn": 43.6, "In": 41.9}}, "ground_state": {"method": "r²SCAN", "program": "our DFT code", "energy_above_hull_meV_per_atom": 88, "magnetic_order": "none"}, "run_times": {"this_property": ["Our DFT code, r²SCAN single point with Bader charges (14 atoms, 288 k-points): 23 s on 16 vCPUs (Intel Xeon)."]}}